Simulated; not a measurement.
{"formula": "Pt3Cu12Au", "space_group": "P4/mmm", "property": "relaxed structure and formation energy", "method": {"name": "r²SCAN", "program": "dft", "known_error": "On alloys and other crystals with few anions or none in our tests, it missed measured formation enthalpies by 0.05 eV per atom and volumes by 1.5% on average. Its competing phases and elements may have used any of our builds. Put on one zero, their energies agreed within 0.13 meV per atom in nine of ten, but about one magnetic run in fifty ended in another state."}, "notes": ["A learned potential took the relaxation's first steps, and DFT finished it. No distortion of lower symmetry was looked for, except any that an order of spins or orbitals brings, so the crystal may be unstable against one.", "The values with spin–orbit coupling rest on a further run, with no atom moved. All the others leave it out.", "The hull is built from a list of measured and predicted phases of these elements, in the same method. Most of those were relaxed by a learned potential and then loosely by DFT, which in a few left the potential's cell as it was.", "In our tests the cohesive energies of 22 transition metals missed by 0.4 eV per atom on average, and a compound carries its elements' errors in proportion.", "The states at the Fermi level are averaged over about 0.1 eV.", "A label such as Pt1 counts that element's sites, in the structure's order.", "The formation energy is relative to fcc Pt, fcc Cu and fcc Au.", "Our list of phases has no other structure of this formula, so none was compared."], "structure": {"cell": {"a": 3.696, "c": 14.787}, "sites": [["Pt", "1a", 0, 0, 0], ["Pt", "2g", 0, 0, 0.2484], ["Cu", "1c", 0.5, 0.5, 0], ["Cu", "1d", 0.5, 0.5, 0.5], ["Cu", "2h", 0.5, 0.5, 0.2479], ["Cu", "4i", 0, 0.5, 0.124], ["Cu", "4i", 0, 0.5, 0.3718], ["Au", "1b", 0, 0, 0.5]], "relaxed_in": "r²SCAN", "before_relaxation": {"source": "a calculated one from the Alexandria database", "space_group": "P4/mmm", "cell": {"a": 3.752, "c": 14.864}, "sites": [["Pt", "1a", 0, 0, 0], ["Pt", "2g", 0, 0, 0.2482], ["Cu", "1c", 0.5, 0.5, 0], ["Cu", "1d", 0.5, 0.5, 0.5], ["Cu", "2h", 0.5, 0.5, 0.2474], ["Cu", "4i", 0, 0.5, 0.1238], ["Cu", "4i", 0, 0.5, 0.3713], ["Au", "1b", 0, 0, 0.5]]}}, "values": {"formation_energy_eV_per_atom": -0.135, "energy_above_hull_meV_per_atom": 0, "cohesive_energy_eV_per_atom": 4.34, "band_gap_eV": 0.0, "states_at_fermi_level_per_eV_per_atom": 0.29, "unenhanced_sommerfeld_coefficient_mJ_per_K2_per_mol_of_atoms": 0.69, "density_g_per_cm3": 12.7, "volume_Å3_per_atom": 12.62, "magnetic_order": "none", "formation_energy_with_spin_orbit_eV_per_atom": -0.13, "band_gap_with_spin_orbit_eV": 0.0, "states_at_fermi_level_with_spin_orbit_per_eV_per_atom": 0.31, "dimensions_of_bonding": 3, "is_polar": false, "nearest_neighbours_Å": {"Cu–Cu": 2.6, "Pt–Cu": 2.6, "Cu–Au": 2.61}, "neighbours": {"Pt1 and Pt2": "12 Cu at 2.60 to 2.61 Å [cuboctahedron]", "Cu1, Cu3 and Cu4": "8 Cu at 2.60 to 2.61 Å and 4 Pt at 2.60 to 2.61 Å [cuboctahedron]", "Cu2": "4 Au at 2.61 Å and 8 Cu at 2.65 Å [cuboctahedron]", "Cu5": "2 Pt at 2.60 Å, 8 Cu (2 at 2.60, 4 at 2.61 and 2 at 2.65 Å) and 2 Au at 2.65 Å [cuboctahedron]", "Au": "12 Cu (4 at 2.61 and 8 at 2.65 Å) [cuboctahedron]"}, "shortest_distances_of_other_pairs_Å": {"Pt–Pt": 3.67, "Au–Au": 3.7, "Pt–Au": 3.72}, "lowest_mixture_of_other_formulas": [{"formula": "Pt2Cu9Au", "space_group": "P4/mmm", "share_of_atoms": 0.75, "formation_energy_eV_per_atom": -0.127, "structure_is_from": "Alexandria"}, {"formula": "PtCu3", "space_group": "Pm-3m", "share_of_atoms": 0.25, "formation_energy_eV_per_atom": -0.158, "structure_is_from": "the Materials Project"}], "energy_above_that_mixture_meV_per_atom": 0}, "notes_on_the_results": {"notes": ["The relaxed crystal is itself among the listed phases, one from Alexandria.", "No lower state came from starting with parallel or opposed spins."]}, "run_times": {"relaxation_and_ground_state": ["The learned potential PET-MAD, first guess at the structure, which DFT may not use (16 atoms): 12 s on 4 vCPUs (AMD EPYC).", "r²SCAN single point, 8 runs (16 atoms): from 7 s (196 k-points, light settings) to 39 s (196 k-points, spin-polarised, light settings) on 4 vCPUs, summing to 2.5 min.", "r²SCAN single point, 5 runs: from 26 s (32 atoms, 100 k-points, spin-polarised, light settings) to 36 s (32 atoms, 128 k-points, spin-polarised, light settings) on 16 vCPUs (Intel Xeon), summing to 2.7 min.", "r²SCAN relaxation (16 atoms, 196 k-points, 4 steps): 17 s on 16 vCPUs (Intel Xeon).", "r²SCAN single point with band energies (16 atoms, 256 k-points, bands at 123 k-points): 47 s on 16 vCPUs (Intel Xeon).", "r²SCAN single point with density of states (16 atoms, 98 k-points, 784-point k-mesh for the density of states): 17 s on 16 vCPUs (Intel Xeon).", "r²SCAN+SOC single point with density of states (16 atoms, 98 k-points, 784-point k-mesh for the density of states): 50 s on 16 vCPUs (Intel Xeon).", "Together these used 89 vCPU-minutes."]}}